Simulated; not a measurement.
{"molecule": "SiMe(NHMe)", "what": "The cross section and rate for the ionisation of methyl(methylamido)silicon by electrons, with its polarisability, in the gas", "formula": "C2H7NSi", "ligands": {"Me": "methyl", "NHMe": "methylamido"}, "about": "Each species is calculated as one molecule in vacuum, in its lowest form found. Molecules are chosen to fill series, and some have never been made.", "series": ["The ions of MMe(NHMe), in the gas", "The ions of Si(NHMe)X, in the gas", "The ions of SiMeX, in the gas", "The ions of SiMeₙ(NHMe), in the gas"], "method": {"structure": "The lowest form found of the neutral, a singlet, from starts that the learned potential OrbMol-v2 proposed. It was relaxed in ωB97X-D3(BJ), in PySCF.", "cross_section": "The binary-encounter-Bethe (BEB) model of Kim and Rudd (Phys. Rev. A 50, 3954), a formula with no fitted constant, on the binding and kinetic energies of Hartree–Fock orbitals from PySCF 2.15.1. Those are in def2-TZVP. The level with the largest share (96%) of the orbital that ωB97X-D3(BJ)'s ion lacks is moved to ωB97M-V's vertical ionisation energy, as is any that lies above that, and the others keep Hartree–Fock's energies, which are often too deep. The rates depend strongly on those levels, so they're rougher than the peak. It's the total over all the ions that a collision gives, but leaves out excitation followed by autoionisation. Orbitals of like energies are listed together. Atoms beyond Ne have that basis uncontracted, and SBKJC core potentials, after Huo and Kim (Chem. Phys. Lett. 319, 576). Ionisation from those cores is left out.", "on_G₀W₀'s_levels": "The same sum, on ωB97X-D3(BJ)'s orbitals in that basis, with their binding energies from PySCF's G₀W₀ (density-fitted, by analytic continuation), and with no level moved. Each estimates a band of the photoelectron spectrum, without spin–orbit coupling, though beyond about 20 eV a real band often breaks up into satellites. Levels that DFT puts deeper than 40 eV only keep DFT's energies, and are marked so. A level's make-up is Löwdin's, in the free atoms' orbitals.", "dipole_and_polarisability": "ωB97M-V without its VV10 term, in PySCF, with all electrons in x2c-TZVPPall and diffuse functions. The polarisability is the electronic part alone, from the dipole in small static fields."}, "checks_against_measurements": ["On 13 measured peak cross sections of main-group molecules (etchants, CO2 and halides of Si, Ga, Ge and Sn), BEB on Hartree–Fock's levels is off by a mean of 1.54 Å² (20.6%), and it misses the limits that were set beforehand (20% in values, 50% in their differences, and 85% of those with the right sign). Its mean signed error is -9.8%, and its largest is 3.71 Å². Its differences between related molecules are 38% off, and 10 of the 11 that are clearly not zero have the right sign. On those 13, BEB on G₀W₀'s levels is off by 22.7%, and misses the limits too. On 7 more (alcohols, oxides of nitrogen and C2H2), which are too few to judge, the two are off by 12.5% and 20.6%, or 16.1% and 19.5% with a rough value for SiMe4.", "The rates, and the cross sections away from the peak, aren't checked.", "On 240 measured photoelectron bands up to 20 eV, of 50 small closed-shell molecules with no metal (matched in order), G₀W₀ is off by a mean of 0.24 eV (1.6%) and at most 1.0 eV, which passes the limit of 3% that was set beforehand. On 58 measured first bands of closed shells, many with heavy atoms, G₀W₀ is off by a mean of 0.15 eV (1.3%) and at most 0.5 eV, which passes the limit of 3% that was set beforehand. Radicals' aren't checked.", "On 16 measured polarisabilities (of hydrides, halides, three metallocenes and OsO4), ωB97M-V is off by a mean of 0.31 Å³ (3.6%), which passes the limit of 6% that was set beforehand, as do its trends. It had no case like this one, so this counts as unchecked."], "vertical_ionisation_energy_eV": {"ωB97M-V": 8.22, "PBE0-D3(BJ)": 8.05, "r²SCAN-D4": 7.95, "B2GP-PLYP-D3(BJ)": 8.11, "CCSD(T)": 8.25}, "Hartree–Fock_orbitals_[binding_eV,kinetic_eV,electrons]": [[8.4, 16.8, 2, "moved to the ionisation energy"], [10.7, 37.4, 2], [12.7, 32.0, 2], [14.5, 29.8, 2], [14.8, 24.8, 2], [15.1, 24.0, 2], [16.2, 26.9, 2], [16.8, 34.4, 2], [18.9, 29.0, 2], [24.5, 38.0, 2], [25.6, 31.6, 2], [32.0, 47.2, 2], [305.4, 435.9, 4], [423.2, 601.9, 2]], "BEB_cross_section_Å²": {"10 eV": 0.549, "12 eV": 1.26, "15 eV": 2.44, "20 eV": 5.0, "30 eV": 8.58, "50 eV": 11.3, "70 eV": 11.7, "100 eV": 11.2, "200 eV": 8.62, "500 eV": 4.95, "1000 eV": 2.98}, "its_peak": {"eV": 68, "Å²": 11.7}, "BEB_rate_coefficient_for_Maxwellian_electrons_m³_per_s": {"kT = 2 eV": {"value": 6.5e-16, "with_the_methods'_highest_and_lowest_ionisation_energies": [6.3e-16, 7.6e-16]}, "kT = 3 eV": {"value": 3.9e-15, "with_the_methods'_highest_and_lowest_ionisation_energies": [3.8e-15, 4.3e-15]}, "kT = 5 eV": {"value": 2e-14, "with_the_methods'_highest_and_lowest_ionisation_energies": [2e-14, 2.1e-14]}, "kT = 10 eV": {"value": 9.1e-14, "with_the_methods'_highest_and_lowest_ionisation_energies": [9e-14, 9.4e-14]}}, "on_G₀W₀'s_levels": {"G₀W₀_levels_[binding_eV,kinetic_eV,electrons,make-up]": [[8.4, 18.4, 2, "46% Si 3p, 31% Si 3s"], [10.0, 37.8, 2, "69% N 2p"], [11.9, 33.5, 2, "46% C 2p, 20% N 2p"], [13.8, 30.3, 2, "49% C 2p, 38% H 1s"], [14.0, 25.2, 2, "58% C 2p, 36% H 1s"], [14.3, 24.2, 2, "56% C 2p, 31% H 1s"], [15.2, 27.4, 2, "52% C 2p, 28% H 1s"], [15.7, 34.9, 2, "37% N 2p, 36% C 2p"], [17.4, 28.7, 2, "51% N 2p"], [21.8, 39.1, 2, "37% C 2s, 36% H 1s"], [22.5, 32.2, 2, "47% C 2s, 34% H 1s"], [27.5, 47.9, 2, "51% N 2s"], [279.5, 435.5, 4, "99% C 1s", "DFT's"], [392.1, 601.4, 2, "100% N 1s", "DFT's"]], "BEB_cross_section_Å²": {"10 eV": 0.467, "12 eV": 1.25, "15 eV": 2.67, "20 eV": 5.59, "30 eV": 9.51, "50 eV": 12.4, "70 eV": 12.7, "100 eV": 12.1, "200 eV": 9.3, "500 eV": 5.33, "1000 eV": 3.19}, "its_peak": {"eV": 66, "Å²": 12.7}, "BEB_rate_coefficient_for_Maxwellian_electrons_m³_per_s": {"kT = 2 eV": 6.4e-16, "kT = 3 eV": 4.1e-15, "kT = 5 eV": 2.2e-14, "kT = 10 eV": 1e-13}, "agreement": "Its first level, at 8.37 eV, is 2% above ωB97M-V's vertical ionisation energy. Its peak is 9% above that on Hartree–Fock's levels, and its rate at kT = 3 eV is 5% above theirs."}, "in_ωB97M-V": {"dipole_moment_D": 1.9, "mean_polarisability_Å³": 10.4}, "atoms_in_ωB97X-D3(BJ)_Å": "Si 0.000 0.000 0.000; C -1.256 0.036 1.434; H -1.874 0.937 1.373; H -0.821 -0.021 2.437; H -1.941 -0.812 1.311; C 2.671 -0.825 0.266; N 1.367 -0.561 0.856; H 3.450 -0.200 0.715; H 2.961 -1.874 0.380; H 2.630 -0.599 -0.802; H 1.330 -0.747 1.848", "run_times": ["ωB97X-D3(BJ) relaxations of a neutral species, with its vibrations, and its single points in four functionals and with spin–orbit coupling, and its ions at that structure, its Hartree–Fock orbitals and its dipole in small fields, in PySCF (11 atoms): 413 s on 4 vCPUs (AMD EPYC).", "ωB97X-D3(BJ) single points of a neutral and its cation, with the neutral's Hartree–Fock orbitals and G0W0 levels, in PySCF (11 atoms): 39 s on 4 vCPUs (Intel Xeon)."]}